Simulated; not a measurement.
{"what": "The least recoil energy that knocks F off a surface, as in sputtering and in the ion step of plasma atomic layer etching", "surface": "bare TiN(100), then modified (N replaced by 3 F: 1 in the cell, or 1.4 per nm²)", "kick": "It's given to the F atom, along the outward normal.", "series": "Other records change the material, its ending, the modifier, its coverage, the kicked atoms or the angle.", "method": "Born–Oppenheimer molecular dynamics in plane-wave PAW DFT, with r²SCAN in VASP, a cutoff of 400 eV and no dipole correction. It has a shifted 2×2 mesh, Gaussian smearing of 0.2 eV, whose free energy it follows, and the PAW files F, N and Ti_pv.", "search": "The kicked atoms are given one common velocity, and the rest start still, at 0 K. Velocity Verlet moves them on VASP's forces, with no thermostat and a time step that keeps each move under about 0.1 Å. As bonds stretch, the electrons are solved again from spin-polarised starts, and a lower state is taken. A trial near the threshold then goes back to about where that state became the lower. The energy that it still gains is added to the outward motion of the kicked atoms and their ligands. A trial ends once the leading atom has turned back, or has come clear, with whatever it carries, by 2.5 Å more than the covalent radii's sum and at least 4 Å, or by 0.8 Å less once it's over the whole slab and pulled by under 0.2 eV/Å. One that does neither in 1.6 ps or 700 steps, or that nears the slab's next image, counts as not leaving. One that is clear counts as leaving if it has energy to spare. That is its kinetic energy along the normal, less the binding that remains and the numerical drift of the total energy, of which a hot molecule, or one with atoms that weren't kicked, is charged only its rise's share. The binding comes from the slab and the fragment calculated apart, each neutral and as it stands. Kicks are tried until one that takes it off and one that doesn't lie within 6%. That assumes that a stronger kick never does less, which can fail where the atom runs into others or can take them with it. Where that seemed likely, a weaker kick was tried too.", "limits": "This is one site and one direction, and counts only the first flight. What leaves is taken to be neutral, and the electrons stay in their lowest state that was found. Their total spin is free to change, which a real flight may be too quick for, and would then cost more. There are no vibrations, which would spread the threshold, and no spin–orbit coupling, which would lower it for a heavy open-shell atom. It isn't the ion energy at which sputtering begins, since an ion passes on only part of its energy, and that has to be turned outwards.", "check_against_measurements": "Three thresholds in r²SCAN were checked against electron-beam damage. A threshold's largest part is the energy to free an atom, which was checked by 24 elements' cohesive energies, without zero-point or spin–orbit terms. In r²SCAN those are a mean of 0.36 eV (6%) off, and the differences between elements 0.51 eV (25%), of which 94% have the right sign. The three thresholds meet the marks that were set beforehand, and those differences miss theirs, of 20%. Neither check has a surface of this sort, so it's unchecked.", "slab": "Ti₃₂F₃N₃₁, over 71 Å². The slab was cut from the bulk crystal, with 4 atomic layers. The lowest 2 are held at the bulk's places. The modified layer is the lowest, in r²SCAN+rVV10 in our DFT code, of those that learned potentials proposed after 5,256 trial structures. A plasma leaves a layer that is less ordered, and often thicker. Its lattice is r²SCAN+rVV10's, from our DFT code. Its free atoms were relaxed in r²SCAN in VASP, to a largest force of 0.04 eV/Å.", "threshold_in_r²SCAN": {"eV": 6.23, "between_eV": [6.153, 6.491], "found": "where the spare energy vanishes, by interpolation", "the_F_leaves_just_above_it_as": "F", "ratio_to_the_frozen_removal_energy": 1.02}, "doubts": ["Some of these results are doubtful; see the notes after them."], "the_kicked_atoms": {"about": "In r²SCAN, before the kick. Bonds are judged by distance, up to 1.25 times the covalent radii's sum, but none is counted between a compound's cations, and only one for an H on a non-metal. Bader's charges scatter by about 0.1 e between like atoms.", "kicked_mass_Da": 19.0, "depth_of_the_F_under_the_highest_atom_Å": 0.0, "bonds_to_the_rest_Å": {"F–Ti": [1.83]}, "Bader_charges_e": {"the_kicked_F": -0.69, "mean_of_the_atoms_that_hold_it": {"Ti": 1.96}}}, "frozen_removal_energy": {"about": "The energy to take the kicked atoms far away with every atom frozen, theirs and the slab's, as single points on the r²SCAN structure. The slab and the free atoms are each neutral, and each the lowest that a few starting spins led to. The other methods start from r²SCAN's electronic states, and only rVV10 has long-range dispersion. Nothing relaxes, so it's more than a desorption energy.", "eV": {"r²SCAN": 6.11, "r²SCAN+rVV10": 6.16, "PBEsol": 6.25, "RPBE": 5.73}, "the_methods": "agree that it costs energy", "spread_eV": 0.52, "spread_%_of_r²SCAN's": 8.5, "moments_in_r²SCAN_μB": {"free F": 1, "the slab that is left": 0.0}}, "trials_in_r²SCAN": [{"kick_eV": 6.153, "outcome": "F comes clear, but would fall back", "after_fs": 56, "steps_calculated": 33, "highest_rise_Å": 2.93, "kinetic_energy_along_the_normal_eV": 1.53, "binding_that_remains_eV": 1.52, "spare_eV": -0.07, "gained_by_changes_of_spin_state_eV": 0.01, "drift_of_the_total_energy_%_of_the_kick": 1.3}, {"kick_eV": 6.491, "outcome": "F leaves", "after_fs": 48, "steps_calculated": 31, "highest_rise_Å": 2.76, "kinetic_energy_along_the_normal_eV": 1.92, "binding_that_remains_eV": 1.6, "spare_eV": 0.23, "gained_by_changes_of_spin_state_eV": 0.01, "drift_of_the_total_energy_%_of_the_kick": 1.3}, {"kick_eV": 8.847, "outcome": "F leaves", "after_fs": 39, "steps_calculated": 33, "highest_rise_Å": 2.95, "kinetic_energy_along_the_normal_eV": 4.26, "binding_that_remains_eV": 1.58, "spare_eV": 2.62, "gained_by_changes_of_spin_state_eV": 0.01, "drift_of_the_total_energy_%_of_the_kick": 0.7}], "the_slowest_flight_that_left": {"about": "In r²SCAN, after the kick of 6.491 eV. The rise, the kinetic energy and the pull are along the normal, for the centre of mass of the kicked atoms with any ligands that hung on them, less any that have broken away. Their moment is that within the PAW spheres, which hold only part of it.", "columns": ["fs", "rise_Å", "kinetic_energy_eV", "the_cell's_potential_energy_eV", "pull_back_eV_per_Å", "moment_μB"], "rows": [[6.87, 0.54, 5.27, 1.23, 3.09, 0.0], [14.75, 1.07, 3.83, 2.64, 2.31, 0.0], [22.35, 1.51, 2.96, 3.5, 1.67, 0.0], [32.77, 2.04, 2.28, 4.17, 0.97, 0.21], [44.36, 2.58, 1.96, 4.42, 0.41, 0.34]], "hardest_pull_eV_per_Å": 3.09, "at_a_rise_of_Å": 0.54, "as_F_comes_clear": {"angle_from_the_normal_deg": 5, "kinetic_energy_of_its_sideways_motion_eV": 0.01, "kinetic_energy_of_the_slab_eV": 0.18, "largest_move_of_an_atom_of_the_slab_Å": 0.15}}, "least_energy_of_a_particle_that_could_give_the_kick": {"about": "By the kinematics of one elastic head-on collision, from the r²SCAN threshold. They hold only for one direct hit from behind the atom, as by an electron that has crossed a thin foil, and aren't thresholds for a plasma's ions.", "an_ion_eV": {"He": 10.8, "Ne": 6.24, "Ar": 7.14, "Kr": 10.3, "Xe": 14.1}, "an_electron_keV": 51.4}, "tests_of_the_method": {"The frozen removal energy in r²SCAN on a shifted 4×4 mesh": {"eV": 6.14, "difference_eV": 0.03, "difference_%": 0.5}}, "structure": {"about": "In Å, with atoms counted from 0.", "cell": [[8.449, 0.0, 0.0], [0.0, 8.449, 0.0], [0.0, 0.0, 22.3]], "symbols": ["Ti", "Ti", "Ti", "Ti", "Ti", "Ti", "Ti", "Ti", "N", "N", "N", "N", "N", "N", "N", "N", "Ti", "Ti", "Ti", "Ti", "Ti", "Ti", "Ti", "Ti", "N", "N", "N", "N", "N", "N", "N", "N", "Ti", "Ti", "Ti", "Ti", "Ti", "Ti", "Ti", "Ti", "N", "N", "N", "N", "N", "N", "N", "N", "Ti", "Ti", "Ti", "Ti", "Ti", "Ti", "Ti", "Ti", "N", "N", "N", "N", "N", "N", "N", "F", "F", "F"], "positions": [[2.112, 4.224, 2.0], [4.224, 6.336, 2.0], [2.112, 0.0, 2.0], [4.224, 2.112, 2.0], [6.336, 4.224, 2.0], [0.0, 6.336, 2.0], [6.336, 0.0, 2.0], [0.0, 2.112, 2.0], [4.224, 4.224, 2.0], [6.336, 6.336, 2.0], [4.224, 0.0, 2.0], [6.336, 2.112, 2.0], [0.0, 4.224, 2.0], [2.112, 6.336, 2.0], [0.0, 0.0, 2.0], [2.112, 2.112, 2.0], [4.224, 4.224, 4.112], [6.336, 6.336, 4.112], [4.224, 0.0, 4.112], [6.336, 2.112, 4.112], [0.0, 4.224, 4.112], [2.112, 6.336, 4.112], [0.0, 0.0, 4.112], [2.112, 2.112, 4.112], [6.336, 4.224, 4.112], [0.0, 6.336, 4.112], [6.336, 0.0, 4.112], [0.0, 2.112, 4.112], [2.112, 4.224, 4.112], [4.224, 6.336, 4.112], [2.112, 0.0, 4.112], [4.224, 2.112, 4.112], [6.388, 4.246, 6.275], [0.0, 6.337, 6.084], [6.388, -0.022, 6.275], [0.0, 2.112, 6.284], [2.061, 4.246, 6.275], [4.224, 6.337, 6.34], [2.061, -0.022, 6.275], [4.224, 2.112, 6.254], [0.0, 4.245, 6.328], [2.091, 6.337, 6.286], [0.0, -0.02, 6.328], [2.12, 2.112, 6.253], [4.224, 4.215, 6.262], [6.358, 6.337, 6.287], [4.224, 0.01, 6.262], [6.329, 2.112, 6.253], [0.0, 4.045, 8.563], [2.298, 6.337, 8.314], [0.0, 0.179, 8.563], [2.138, 2.112, 8.279], [4.224, 4.195, 8.273], [6.151, 6.337, 8.314], [4.224, 0.029, 8.273], [6.311, 2.112, 8.279], [2.111, 4.242, 8.4], [4.224, 6.337, 8.522], [2.111, -0.018, 8.4], [4.224, 2.112, 8.416], [6.338, 4.242, 8.399], [6.338, -0.018, 8.399], [0.0, 2.112, 8.487], [-0.002, -0.236, 10.349], [0.0, 6.337, 8.338], [-0.002, 4.461, 10.349]], "held_atoms": [0, 1, 2, 3, 4, 5, 6, 7, 8, 9, 10, 11, 12, 13, 14, 15, 16, 17, 18, 19, 20, 21, 22, 23, 24, 25, 26, 27, 28, 29, 30, 31], "kicked_atoms": [63], "direction_of_the_kick": [0, 0, 1], "moves_of_over_0.2_Å_by_the_end_of_the_trial_at_6.491_eV": {"F 63": [0.0, 0.13, 2.76]}}, "notes_on_the_results": {"doubts": ["At 6.153 eV much binding remained where the trajectory stopped, 1.52 eV (25% of the kick). That usually means that the fragment still shares charge with the slab, which r²SCAN exaggerates. Any further loss to the slab is neglected.", "At 6.491 eV much binding remained where the trajectory stopped, 1.60 eV (25% of the kick). That usually means that the fragment still shares charge with the slab, which r²SCAN exaggerates. Any further loss to the slab is neglected."]}, "run_times": ["r²SCAN relaxation in VASP (66 atoms): 1,755 s on 32 vCPUs (Intel Xeon).", "single point in VASP (r²SCAN), 7 runs (65 to 66 atoms): 512 to 1,431 s each on 32 vCPUs (AMD EPYC, Intel Xeon).", "single points of a free atom or molecule in VASP, in several spin states (r²SCAN) (1 atoms): 45 s on 16 vCPUs (AMD EPYC).", "a leg of a r²SCAN trajectory in VASP, 5 runs (66 atoms): 2,979 to 5,371 s each on 32 vCPUs (AMD EPYC, Intel Xeon).", "single points in VASP (r²SCAN, r²SCAN+rVV10, PBEsol, RPBE), 2 runs (65 to 66 atoms): 290 to 388 s each on 32 vCPUs (AMD EPYC, Intel Xeon).", "single points of a free atom or molecule in VASP, in several spin states (r²SCAN, r²SCAN+rVV10, PBEsol, RPBE) (1 atoms): 59 s on 16 vCPUs (AMD EPYC).", "r²SCAN single point in VASP, with Bader's charges by critic2 (66 atoms): 209 s on 32 vCPUs (Intel Xeon)."]}